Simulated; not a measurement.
{"formula": "Zn2Mn2Nb2O9", "space_group": "P-3c1", "property": "refractive index and optical absorption", "method": {"name": "r²SCAN+U by independent particles, moved to HSE06's gap, without excitons, local fields, phonons or spin–orbit coupling", "program": "dft", "known_error": "We have no test on magnets, and in our tests on 54 other crystals with direct gaps over 1.2 eV, it missed the refractive index measured below the gap by 3% on average."}, "notes": ["In a magnet one shift for all transitions is crude, and those within an ion's own shell, which colour many such crystals, are missing.", "The onsets share the error of HSE06's gap. In our tests on 44 magnetic insulators of 3d metals, HSE06 missed the measured gap, mostly an edge of absorption, by 0.7 eV on average, and was usually too wide.", "Coordinates of k are in the reciprocal axes of the conventional cell.", "The remaining notes are on the crystal's structure and ground state.", "In our tests on oxides of divalent Mn or Ni, the gap in r²SCAN with a U was mostly too narrow, by up to 1.8 eV.", "r²SCAN+U can choose the wrong magnetic order, or give one to a crystal that really has none."], "structure": {"cell": {"a": 5.235, "c": 14.379}, "sites": [["Zn", "4d", "1/3", "2/3", 0.2051], ["Mn", "4d", "1/3", "2/3", 0.4856], ["Nb", "4c", 0, 0, 0.1417], ["O", "6f", 0.2871, 0, 0.25], ["O", "12g", 0.0261, 0.3382, 0.5864]], "relaxed_in": "r²SCAN+U (U = 1.7 eV on Mn)", "starting_structure": "a calculated one from the Materials Project"}, "values": {"refractive_index_at_long_wavelengths": 2.17, "electronic_permittivity": 4.7, "refractive_index_at_589_nm": 2.24, "refractive_index_at_589_nm_by_polarisation": {"across c": 2.29, "along c": 2.15}, "birefringence_at_long_wavelengths": 0.123, "birefringence_at_589_nm": 0.141, "abbe_number": 21, "onset_of_direct_absorption_at_1_per_μm_eV": 3.87, "onset_above_band_gap_eV": 0.71, "onset_of_direct_absorption_at_10_per_μm_eV": 4.03, "direct_absorption_at_589_nm_per_μm": 0, "efficiency_of_an_ideal_solar_cell_0.5_μm_thick_by_direct_absorption_percent": 0.3}, "ground_state": {"method": "r²SCAN+U", "program": "dft", "energy_above_hull_meV_per_atom": 21, "magnetic_order": "antiferromagnetic"}, "notes_on_the_results": {"notes": ["Every transition is moved up by 0.95 eV, which makes the least direct gap 3.45 eV, as in HSE06. The band gap in HSE06 is 3.16 eV, and without phonons nothing is absorbed between the two.", "The transition across r²SCAN+U's least direct gap, at a point near k = (0, 0, 0.06), is weak: its Kane energy 2|p|²/m is 0.02 eV, as a mean over polarisations (0.04 across c and 0.00 along c). That is summed over the 2 transitions within about 0.03 eV of the lowest. The first transition at that point whose mean Kane energy is 1 eV or more lies 0.95 eV higher.", "Direct absorption that is under 1 per μm, but can still matter in a thick piece, begins at the least direct gap of 3.45 eV.", "Some polarisation reaches 1 per μm at 3.82 eV, and at 3.95 eV all of them do, a spread of 0.13 eV. By axis, it is first reached at 3.82 eV across c and 3.95 eV along c.", "Up to 10 eV, the mean ε₂, smoothed by 0.1 eV, has peaks of 4.7 at 4.6 eV, 4.8 at 5.9 eV and 4.8 at 8.2 eV.", "Sunlight (AM1.5G) offers 1.2 mA/cm² above the band gap of 3.16 eV, of which a film 500 nm thick on a mirror, with no reflection at its front, absorbs 0.1 by direct transitions. With only the radiative loss of a perfect absorber with that gap, a film's efficiency would be 0.3%."]}, "run_times": {"this_property": ["HSE06 single point with band energies (30 atoms, 36 k-points, bands at 4 k-points, spin-polarised): 3.1 min on 16 vCPUs (Intel Xeon).", "r²SCAN+U single point with independent-particle optics (30 atoms, 144 k-points, 253 bands, k·p interpolation between the k-points, spin-polarised): 1.7 min on 16 vCPUs (AMD EPYC).", "r²SCAN+U single point with independent-particle optics (30 atoms, 144 k-points, 1 k-point for the optics, 81 empty bands, spin-polarised): 94 s on 16 vCPUs (AMD EPYC).", "Together these used 1.7 vCPU-hours."]}}